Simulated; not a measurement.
{"formula": "Ba4SrFe5O15", "space_group": "P4/mmm", "property": "orbital make-up of the electronic states", "method": {"name": "r²SCAN+U (U = 2.5 eV on Fe), with Löwdin's projections of the states", "program": "our DFT code", "known_error": "In our tests on eleven compounds of Cr to Ni, VASP's U, which acts on other orbitals than our DFT code's, gave the d states 1 to 9 points more of the valence edge, in one made the lowest empty state another band's, and moved the d states' centre up by up to 0.4 eV and the anion's p down by up to 0.6 in the five where those were compared, while another choice of orbitals often changes a share by 10 to 60% of itself."}, "notes": ["Our DFT code projects the states on free atoms' orbitals, made orthogonal by Löwdin's method, and our own script averages over energy, so counts and shares are approximate.", "A shell's centre is the mean energy of the middle 80% of its filled states, over all its element's atoms, and its marks are the means around their 10% and 90% points. Its count includes its share of the bonds, so a formally empty shell has one too.", "What a shell has below the lowest energy that is counted, as in the 2s bands of N, O and F, is left out, so its count can be short.", "Energies are from the Fermi level, and states are counted down to −12 eV, or −17 for Ba 5p. A shell may have gaps between its marks, so its centre is a mean and needn't be a level. Weight in a distant band can pull a mark far out, and the centre too.", "The U lowers the filled states of the shell that it acts on and raises the empty ones, so these figures depend on its size.", "Densities of states are of both spins, and are converged to about 5%, except beside narrow peaks and in dips. Those at the Fermi level are averaged over about 0.1 eV, so beside a steep edge they take in its tail.", "The rest of the states lies in shells that aren't named, such as most elements' outer s, or in no orbital, as between the atoms. Most metals' empty p shells aren't projected on, so their neighbours' counts and shares take in part of that weight.", "The empty d shells of Ba and Sr are projected on for the shares, and not for the counts.", "The d shells of Ba and Sr are wide enough to take in part of the neighbours' states, so their weight at the Fermi level can be too high.", "These states are calculated without spin–orbit coupling, which would split Ba 5p.", "The remaining notes are on the crystal's structure and ground state.", "r²SCAN+U can choose the wrong magnetic order, or give one to a crystal that really has none."], "caution": "The crystal's structure or ground state is in some doubt; see the notes after the results.", "values": {"filled_shells": {"Ba 5p": {"electrons_per_atom": 5.9, "centre_eV": -9.98, "lower_mark_eV": -10.4, "upper_mark_eV": -7.7}, "Fe 3d": {"electrons_per_atom": 5.6, "centre_eV": -5.92, "lower_mark_eV": -7.2, "upper_mark_eV": -2.2}, "O 2p": {"electrons_per_atom": 5.1, "centre_eV": -2.23, "lower_mark_eV": -5.4, "upper_mark_eV": -0.6}}, "states_at_the_fermi_level_per_eV_per_atom": 0.16, "mean_states_per_eV_per_atom_in_ranges_from_the_fermi_level": {"−1.5 to 0 eV": 0.88, "−0.3 to 0 eV": 0.29, "0 to 0.3 eV": 0.13, "0 to 1.5 eV": 0.14}, "shares_at_the_fermi_level_percent": {"O 2p": 83, "Fe 3d": 13, "the rest": 4}, "states_at_the_fermi_level_per_eV_per_atom_of_its_element": {"Ba 5d": 0.004, "Sr 4d": 0.004, "Fe 3d": 0.098, "O 2p": 0.22}}, "structure": {"cell": {"a": 3.94, "c": 19.703}, "sites": [["Ba", "2g", 0, 0, 0.1965], ["Ba", "2g", 0, 0, 0.3992], ["Sr", "1a", 0, 0, 0], ["Fe", "1d", 0.5, 0.5, 0.5], ["Fe", "2h", 0.5, 0.5, 0.0967], ["Fe", "2h", 0.5, 0.5, 0.2983], ["O", "1c", 0.5, 0.5, 0], ["O", "2e", 0, 0.5, 0.5], ["O", "2h", 0.5, 0.5, 0.1944], ["O", "2h", 0.5, 0.5, 0.4003], ["O", "4i", 0, 0.5, 0.094], ["O", "4i", 0, 0.5, 0.2975]], "relaxed_in": "r²SCAN+U (U = 2.5 eV on Fe)", "starting_structure": "a calculated one from the Materials Project"}, "ground_state": {"method": "r²SCAN+U", "program": "our DFT code", "energy_above_hull_meV_per_atom": 39, "magnetic_order": "ferromagnetic"}, "notes_on_the_results": {"notes": ["Within 1.5 eV of the Fermi level the density of states, per eV and atom and averaged over about 0.1 eV, is highest (1.36) at −1.20 eV. It stays above half of that from −2.48 to −0.48 eV, which reaches beyond those 1.5 eV. Within 1.5 eV of the Fermi level it is lowest (0.10) at +1.00 eV.", "The remaining notes are on the crystal's structure and ground state.", "The Fe ions lie on a symmetry axis and, by a rough count from the net moment, may have their d level partly filled, and no run started from a Jahn–Teller distortion that alternates from ion to ion. So r²SCAN+U could have missed a gap that needs such a distortion, or an order of the orbitals or charges.", "The electrons with a U may settle in several states, and this is the lowest that a search found in this cell.", "The crystal comes out as a metal with its U, which suits insulators: a U favours moments, and an order of charges or orbitals that would open a gap can be missed."]}, "run_times": {"this_property": ["Our DFT code, r²SCAN+U single point with density of states, 2 runs (25 atoms, 243 k-points, 1,156-point k-mesh for the density of states, spin-polarised): 87 s to 1.7 min each on 16 vCPUs (AMD EPYC).", "Of these, the runs added for the analysis of the shells (methods run: r²SCAN+U) used 23 vCPU-minutes.", "Of these, the runs added for the analysis of the Fermi level (methods run: r²SCAN+U) used 27 vCPU-minutes.", "A calculation may also rest on runs that weren't added for it."]}}